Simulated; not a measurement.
{"formula": "LiDyO2", "space_group": "P2_1/c", "property": "effective masses", "method": {"name": "r²SCAN without spin–orbit coupling or phonons, as the bare bands' conductivity masses, averaged over each edge's carriers at 300 K", "program": "Our DFT code and BoltzTraP2 26.3.1", "known_error": "We have no test with 4f electrons in the core, and in our tests against HSE06 with spin–orbit coupling, r²SCAN's mean masses were 8% off for the electrons of 12 semiconductors and 13% off for the holes of nine, which were mostly too light."}, "notes": ["A carrier's mass is the harmonic mean over directions.", "The distance to the next band is the least at one k-point, among the states within 0.1 eV of the edge.", "Real 4f levels, which are left out, can lie within the gap, and then take the place of a band edge.", "The remaining notes are on the crystal's structure and ground state.", "A real form can lie above another if it is made at high pressure or temperature. DFT can also misrank two forms, as r²SCAN puts rutile above anatase, and hcp Co above bcc.", "Dy is calculated as trivalent, with its 4f electrons held in the core, so their moment and levels are left out. Its PAW file is pslibrary's, regenerated with an added f projector that was set by agreement with VASP.", "The gap in r²SCAN is usually too narrow, but the 4f levels that are left out, above all Pr's and Tb's, can really lie inside a wide gap, and make the real one narrower still."], "caution": "The crystal's structure or ground state is in some doubt; see the notes after the results.", "values": {"electron_mass_mₑ": 0.47, "electron_masses_by_direction_mₑ": {"at 8° from [10−1]": 0.39, "along b": 0.52, "at 9° from [101]": 0.55}, "electron_density_of_states_mass_mₑ": 0.47, "effective_density_of_conduction_states_at_300_K_per_cm3": 8.1e+18, "conduction_bottom_at": "Γ", "distance_to_the_next_conduction_band_eV": 1.28, "hole_mass_mₑ": 1.7, "hole_masses_by_direction_mₑ": {"at 5° from [101]": 1.1, "along b": 1.2, "at 4° from [10−1]": 18}, "hole_density_of_states_mass_mₑ": 5.7, "effective_density_of_valence_states_at_300_K_per_cm3": 3.4e+20, "valence_top_at": "Γ", "distance_to_the_next_valence_band_eV": 0.0}, "structure": {"cell": {"a": 6.207, "b": 6.085, "c": 6.314, "beta": 119.75}, "sites": [["Li", "4e", 0.2018, 0.1594, 0.4251], ["Dy", "4e", 0.2696, 0.6321, 0.526], ["O", "4e", 0.0491, 0.6068, 0.7365], ["O", "4e", 0.4834, 0.1784, 0.1436]], "relaxed_in": "r²SCAN", "starting_structure": "a calculated one from the Materials Project"}, "ground_state": {"method": "r²SCAN", "program": "our DFT code", "energy_above_hull_meV_per_atom": 13, "magnetic_order_without_4f_moments": "none"}, "notes_on_the_results": {"notes": ["The remaining notes are on the crystal's structure and ground state.", "The crystal lies 13 meV per atom above another structure of this formula, one from the Materials Project in space group Pnma."]}, "run_times": {"this_property": ["Our DFT code, r²SCAN single point with band energies, 5 runs (16 atoms, 48 k-points): from 10 s (bands at 264 k-points) to 15 s (bands at 320 k-points) on 16 vCPUs (AMD EPYC), summing to 63 s.", "Our DFT code, r²SCAN single point with band energies (16 atoms, 48 k-points, bands at 1 k-point): 9 s on 4 vCPUs (AMD EPYC).", "BoltzTraP2, band interpolation and Boltzmann transport (16 atoms, 5 bands, 612 irreducible k-points): 9 s on 4 vCPUs (Intel Xeon).", "Together these used 18 vCPU-minutes."]}}